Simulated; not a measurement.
{"what": "The passage of one F atom through graphene with a divacancy.", "series": ["Non-metal atoms through graphene with a divacancy (the atom changes)", "F atoms through openings in graphene (the opening changes)", "F atoms through sheets with a divacancy (the sheet changes)"], "method": "Plane-wave PAW DFT in VASP 6.6.1, with Gaussian smearing of 0.05 eV, and a correction of the energy for the cell's dipole. Structures, and every value that names no other method, are from r²SCAN+rVV10 on a shifted 2×2 k-mesh, at its own lattice constant. Structures, paths and vibrations are on quicker settings (450 eV, coarser grids and softer datasets), and the values under energies are single points at 500 eV. At each minimum and top the next lower total moment was tried too. So was the next higher, if the free guest and the empty sheet have that much, if moments were opposed, or if the gap for turning a spin was under 1.2 eV. Where a low-lying state had two or more unpaired electrons on separate atoms, one start with those opposed was tried as well. The values of HSE06+D3(BJ), rev-vdW-DF2, RPBE+D3(0) are single points at those structures, from r²SCAN+rVV10's lowest spin state and any of another total within 0.4 eV, and not their own minima or saddles. D3 is added by the library dftd3, with no three-body term. Each value under energies includes the change that r²SCAN+rVV10 gave on a shifted 4×4 k-mesh. The periodic cell is neutral, with one guest, and the sheet free-standing, with no substrate or field. Spin is collinear, with no spin–orbit coupling. Energies are static, with no zero-point or thermal terms, except where they say so.", "search": "The learned potential PET-MAD-S 1.6 proposed the structures: it dropped the atom on up to ten spots of each face (or of one, where they're alike) and put it at 16 random places in the sheet, all within 2.5 Å of the defect's middle, and relaxed 2 ways through, of which 1 had its minima relaxed in DFT. The minima and tops given here were then relaxed in r²SCAN+rVV10, with every atom free and the cell fixed, by our own optimiser. A hop's images were roughly relaxed across it, each with a spring to its proposed place, and its saddle was then converged with no spring. A saddle's order was tested only in the guest's own vibrations. The atom was also dropped into the widest channel in r²SCAN+rVV10 itself, and straight over the potential's best landing if that lay within the sheet and no other drop had reached it. The potential disfavours an unbonded atom, so DFT also tried it in the widest straight channel, which promised no lower way. The path is the lowest over all those hops, which may be joined through copies by symmetry. Hops that looked far lower than the highest weren't climbed. No path was tried on which the atom stays behind in place of one of the sheet's, or carries one away, so a lower route may exist.", "lab_check": "This kind missed its only measured barrier: r²SCAN+rVV10 gives 4.2 eV for H through flat graphene, four times the 1.0 eV that one lab infers for it (Sun et al., arXiv:1912.09220), perhaps of another process. H's binding to graphene is within 3% of a value inferred from its lifetime on graphite, and Si's bond in graphene's vacancy within 4% of its imaged length. Six of seven observed sites or moments are right. The exception is H on h-BN, which is seen on B in a thin film, and here rests unbonded. Nothing is checked for the chalcogenides, or for a barrier at a defect.", "known_errors": "The search can miss a lower path or minimum. Two random cases that were searched again, harder and from another seed, gave the same within 1 meV, which is too few to say how often. The cell's size is still untested for atoms. The other functionals are at the main one's lattice constant, so part of their spread is strain. In graphene and h-BN, RPBE gains about 0.8 eV for each Å by which the sheet's bonds lengthen in all, which can be most of a low barrier, and rev-vdW-DF2 a third of that. ", "definitions": "A minimum counts if the guest has pulled none of the sheet's atoms from its place and lies within 3.3 Å of the defect's axis, or else only where no other was found. A landing is the lowest such one that an atom dropped from that side relaxed into, which can lie within the sheet, or any lower one on the paths at over 0.5 Å from the middle on that side, if the way from there has the same top. A barrier is the path's top over that landing, so it leaves out the energy to get away again afterwards. The binding energy is the free atom's and the empty sheet's, less that of the deepest minimum that counts, which needn't lie on the path. A height is over the sheet's middle plane, as that lies about the atom. ", "empty_sheet": {"cell": "C70", "lattice_constant_A": 2.456, "faces_are_alike": true, "widest_straight_channel_radius_to_the_nuclei_A": 1.77, "buckling_A": 0.0, "cell_moment_muB": 0, "about": "It was relaxed from the lowest form that an earlier search, in our DFT code, had found from starts near the plain cut. One whose atoms have hopped to other sites could be lower.", "largest_move_as_the_opening_relaxed_A": 0.34}, "free_atom_moment_muB": {"r²SCAN+rVV10": 1.0, "HSE06+D3(BJ)": 1.0, "rev-vdW-DF2": 1.0, "RPBE+D3(0)": 1.0}, "outcome": "There is no barrier to give, as no path gave a reliable top. The roughly relaxed images of a path with no reliable top rise to about 0.9 eV over the upper landing, in r²SCAN+rVV10 on the quicker settings, though they may have skipped a higher point, or lie over a lower way.", "energies": {"binding_energy_eV": {"r²SCAN+rVV10": 2.64, "HSE06+D3(BJ)": 2.45, "rev-vdW-DF2": 2.91, "RPBE+D3(0)": 2.55}, "deepest_minimum_over_half_a_molecule_of_F₂_eV": {"r²SCAN+rVV10": -1.8, "HSE06+D3(BJ)": -1.69, "rev-vdW-DF2": -1.73, "RPBE+D3(0)": -1.57}, "deepest_minimum_over_an_adatom_on_the_perfect_sheet_eV": {"r²SCAN+rVV10": -1.13, "HSE06+D3(BJ)": -1.21, "rev-vdW-DF2": -1.02, "RPBE+D3(0)": -1.01}}, "agreement": {"binding_energy": "The 4 functionals span 0.46 eV (17% of r²SCAN+rVV10's value), and agree on the sign."}, "landing_from_above": {"height_A": 1.64, "nearest_neighbours_A": {"C": [1.43]}, "moment_in_the_guest's_paw_sphere_muB": 0.0, "guest_bader_charge_e": -0.62, "largest_move_of_a_sheet_atom_A": 0.39, "cell_moment_muB": {"r²SCAN+rVV10": 0.0, "HSE06+D3(BJ)": 1.0, "rev-vdW-DF2": 0.0, "RPBE+D3(0)": 0.0}, "about_the_moments": "On so coarse a k-mesh a hybrid can give a sheet with little or no gap a false moment."}, "held_in_the_widest_channel": {"about": "In r²SCAN+rVV10 on the quicker settings, with the atom held at the height at which that is narrowest, and all else roughly relaxed on a spring. It needn't be a minimum or a saddle.", "over_the_free_atom_eV": -0.43}, "path": {"about": "From above to below, in r²SCAN+rVV10 on the quicker settings and the coarser mesh. Energies count from the landing from above, and the images' include the smearing's entropy. Images are only roughly relaxed, on springs, and can lie a few per cent over a saddle. Of two humps in a hop that mirror each other only one was climbed.", "steps": [{"minimum_eV": 0.0, "height_A": 1.64, "nearest_neighbours_A": {"C": [1.43]}}, {"hop": "climbed", "top_eV": 0.88, "images_height_A": [1.64, 1.52, 1.31, 0.97, 0.64, 0.25, 0.01, -0.37], "images_eV": [0.0, 0.15, 0.07, 0.06, 0.33, 0.75, 0.88, 0.86], "images_cell_moment_muB": [0.0, 0.0, 1.0, 1.0, 1.0, 1.0, 1.0, 1.0], "its_dips_relaxed": [{"minimum_eV": 0.0, "height_A": 1.17, "nearest_neighbours_A": {"C": [1.36]}}]}, {"minimum_eV": 0.86, "height_A": -0.37, "nearest_neighbours_A": {"C": [1.51, 1.51]}}, {"hop": "it gave no reliable top"}, {"minimum_eV": 0.0, "height_A": -1.64, "nearest_neighbours_A": {"C": [1.43]}}], "crosses_this_far_from_the_axis_A": 0.8}, "structures": {"about": "Cartesian positions in Å, from r²SCAN+rVV10, of the guest and then of 24 of the sheet's atoms about its way.", "cell": [[14.737, 0.0, 0.0], [-7.368, 12.762, 0.0], [0.0, 0.0, 14.0]], "empty": ["C -1.94 2.46 0.00", "C -0.87 1.54 0.00", "C 1.89 -3.87 0.00", "C 0.87 -1.54 0.00", "C 1.94 -2.46 0.00", "C 1.77 0.02 0.00", "C 3.10 -0.45 0.00", "C 0.43 2.20 0.00", "C 1.69 1.47 0.00", "C 0.53 3.72 0.00", "C 3.20 -1.85 0.00", "C 4.39 -2.53 0.00", "C 4.29 0.30 0.00", "C 2.95 2.32 0.00", "C 4.24 1.71 0.00", "C -1.78 -4.49 0.00", "C -2.95 -2.32 0.00", "C -3.10 0.45 0.00", "C -1.77 -0.02 0.00", "C -3.20 1.85 0.00", "C -0.53 -3.72 0.00", "C 0.64 -4.52 0.00", "C -1.69 -1.47 0.00", "C -0.43 -2.20 0.00"], "landing_from_above": ["F 0.72 -1.25 1.79", "C -1.94 2.45 -0.01", "C -0.88 1.51 -0.01", "C 1.89 -3.87 0.12", "C 0.84 -1.51 0.39", "C 1.96 -2.47 0.18", "C 1.80 0.07 0.01", "C 3.10 -0.44 0.00", "C 0.43 2.20 0.00", "C 1.71 1.51 0.01", "C 0.53 3.71 -0.01", "C 3.19 -1.85 0.07", "C 4.39 -2.54 0.01", "C 4.30 0.31 -0.03", "C 2.96 2.34 0.00", "C 4.24 1.72 -0.02", "C -1.79 -4.50 -0.01", "C -2.96 -2.33 -0.05", "C -3.09 0.45 -0.04", "C -1.74 0.01 -0.02", "C -3.20 1.85 -0.03", "C -0.55 -3.73 0.04", "C 0.63 -4.53 0.09", "C -1.68 -1.49 -0.02", "C -0.49 -2.25 0.04"]}, "run_times": ["r²SCAN+rVV10 relaxations of the perfect sheet's unit in VASP, at eight lattice constants (2 atoms): 292 s on 8 vCPUs (AMD EPYC).", "r²SCAN+rVV10 relaxation in VASP, with any trials of other spin states, 8 runs (70 to 71 atoms): 962 to 5,676 s each on 16 vCPUs (AMD EPYC, Intel Xeon).", "a search for resting places and paths, by the learned potential PET-MAD-S 1.6 (71 atoms): 277 s on 8 vCPUs (Intel Xeon).", "r²SCAN+rVV10 relaxation of one image across its path, in VASP, 26 runs (71 atoms): 706 to 7,698 s each on 16 vCPUs (AMD EPYC, Intel Xeon).", "r²SCAN+rVV10 search for a saddle in VASP, which didn't settle, 4 runs (71 atoms): 2,922 to 25,559 s each on 16 vCPUs (AMD EPYC, Intel Xeon).", "r²SCAN+rVV10 search for a saddle in VASP, with the guest's vibrations and any trials of other spin states there (71 atoms): 4,638 s on 16 vCPUs (AMD EPYC).", "single points in VASP, with any trials of other spin states, by r²SCAN+rVV10, rev-vdW-DF2, RPBE+D3(0), 2 runs (70 to 71 atoms): 2,053 to 6,521 s each on 16 vCPUs (AMD EPYC).", "single points in VASP, with any trials of other spin states, by r²SCAN+rVV10, HSE06+D3(BJ), 2 runs (70 to 71 atoms): 1,492 to 4,985 s each on 32 vCPUs (AMD EPYC).", "single points in VASP, with any trials of other spin states, by r²SCAN+rVV10, rev-vdW-DF2, RPBE+D3(0), 2 runs (1 to 2 atoms): 195 to 366 s each on 8 vCPUs (AMD EPYC).", "single points in VASP, with any trials of other spin states, by r²SCAN+rVV10, HSE06+D3(BJ), 2 runs (1 to 2 atoms): 161 to 342 s each on 8 vCPUs (AMD EPYC).", "single points in VASP, with any trials of other spin states, by r²SCAN+rVV10 (1 atoms): 207 s on 8 vCPUs (AMD EPYC).", "r²SCAN+rVV10 relaxation in VASP, with any trials of other spin states (2 atoms): 161 s on 8 vCPUs (Intel Xeon)."]}